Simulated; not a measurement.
{"property": "migration barrier, by several methods", "host": "BN", "host_structure": "zinc-blende", "defect": "interstitial Ru", "charge": 1, "unpaired_electrons": 1, "definition": "The highest point of the lowest path that was found on which the guest can travel without end in at least one direction, counted from the defect's lowest form (a form is a relaxed local minimum), at a fixed charge and spin. As for diffusion in equilibrium, the path needn't pass through that form, though a guest that starts there has to get out of it first. The guest may take a host atom's site while that atom stays beside it (within 3.3 Å for the lowest form, unless the path has a lower one, and about 4.7 Å on the way, or 0.3 Å more in the larger cell). It leaves out the energy to form the defect, and any trapping at others. That path is r²SCAN's, for travel in all three dimensions. A rough first look in r²SCAN tried the charges +4, +3, +2 and +1. This one was taken as the lowest of those over part of the gap. It needn't be the stable one at a given Fermi level.", "in_every_method": "The structures are r²SCAN's, in fixed supercells on the host's r²SCAN lattice, and the other methods' values are at those. A method shares the doubts of those that it builds on. There is no zero-point, thermal or spin–orbit term, and the two functionals have no added dispersion term. The number of unpaired electrons is held. A charged cell has a uniform background, and no correction, which would nearly cancel in a barrier.", "check_against_measurements": "Only the two functionals were set against measurements of anything like this defect. The search can miss a lower form or path, which no later method would mend, and a measured barrier can include trapping or be along a harder direction.", "methods": [{"method": "r²SCAN", "program": "dft", "how": "Plane-wave PAW DFT, on the host's r²SCAN lattice, with the supercell fixed and all atoms free. Forms were relaxed from many starts and joined by climbing-image elastic bands, in r²SCAN at 420 eV, in 128 sites with one mean-value k-point. The search then went on from its low forms and hops in 432 sites with the Γ point. In all it took 174 relaxations and 165 bands in r²SCAN. r²SCAN's barrier is from single points on the deciding structures, at 520 eV with one mean-value k-point. Those runs were made earlier, and aren't among the times below.", "known_error": "It missed 10 loosely measured barriers of interstitials, most in nitrides, by 0.43 eV on average (at worst 1.15 too low).", "barrier_eV": 2.3}, {"method": "HSE06", "program": "dft", "how": "r²SCAN's value, plus the change from r²SCAN to HSE06 in self-consistent single points, in 128 sites at 520 eV with one mean-value k-point.", "known_error": "With its own structures it did about as well as r²SCAN on those.", "barrier_eV": 2.34}, {"method": "RPA+ on r²SCAN's orbitals", "program": "dft", "how": "r²SCAN's value, plus the change from r²SCAN to exact exchange with random-phase correlation and a local short-range correction, evaluated once on r²SCAN's orbitals. That is for the whole cell of 128 sites at 500 eV, without the cores' correlation, at the one k-point (½, ½, 0).", "known_error": "It wasn't checked on this sort of defect, and was no nearer than r²SCAN to other guests' measured barriers. Another k-point moved its change by up to 0.24 eV in a test with a small gap, and by 0.03 or less in four others.", "barrier_eV": 2.06, "each_run_with_its_scf": ["20.4 minutes on 32 vCPUs, with 27 GiB", "23.1 minutes on 32 vCPUs, with 27 GiB"]}, {"method": "RPA+ on HSE06's orbitals", "program": "dft", "how": "HSE06's value, plus the change from HSE06 to exact exchange with random-phase correlation and a local short-range correction, evaluated once on HSE06's orbitals. That is for the whole cell of 128 sites at 500 eV, without the cores' correlation, at the one k-point (½, ½, 0).", "known_error": "It wasn't checked on this sort of defect, and was no nearer than r²SCAN to other guests' measured barriers. Other k-points moved its change by up to 0.05 eV in five hops in Si and Ge.", "barrier_eV": 2.12, "each_run_with_its_scf": ["28.2 minutes on 32 vCPUs, with 34 GiB", "35.6 minutes on 32 vCPUs, with 34 GiB"]}, {"method": "CCSD(T) embedded in RPA+", "program": "dft", "how": "The value in RPA+ on HSE06's orbitals, plus the change when coupled cluster with singles, doubles and perturbative triples replaces it for 55 electrons on and around 1 Ru, 5 N and 6 B, in the same cell and at the same k-point. It keeps about 8 to 11 virtual natural orbitals for each occupied one, with an MP2 correction for more. The rest of the crystal stays in RPA+.", "known_error": "It wasn't checked on this sort of defect, and was no nearer than r²SCAN to other guests' measured barriers. A larger region or more virtual orbitals moved it by up to 0.03 eV in five simple closed-shell hops.", "barrier_eV": 2.25, "each_run_with_its_scf_and_rpa": ["71.5 minutes on 60 vCPUs, with 87 GiB", "74.3 minutes on 60 vCPUs, with 89 GiB"]}], "warnings_in_those_runs": {"correlation_precision": "With these settings, the correlated method runs partly below double precision."}, "structures": {"about": "r²SCAN's places in the smaller cell, in Å, of the atoms near the change, at the minimum and then at the saddle, where like atoms are paired by nearness. The saddle needn't lie beside the minimum, so the arrows needn't show a single hop, and an atom's periodic image may be nearer to the guest than the place that is shown. A star marks CCSD(T)'s region.", "unit_cell_ang": [[3.61, 0.0, 0.0], [0.0, 3.61, 0.0], [0.0, 0.0, 3.61]], "supercell_ang": [[0.0, 7.219, 7.219], [7.219, 0.0, 7.219], [7.219, 7.219, 0.0]], "atoms": ["Ru* 0.00 0.00 0.00 → 0.02 0.74 -0.46", "N* 0.19 1.98 0.03 → -0.12 2.30 0.37", "B* 0.94 2.75 1.07 → 0.94 2.85 1.13", "B* -0.86 2.73 -0.79 → -0.92 2.88 -0.70", "B* 1.27 1.26 -0.70 → 1.67 1.03 -0.82", "N* -0.10 -0.11 -2.02 → -0.17 -0.29 -1.97", "B* -0.94 -0.97 -1.27 → -0.96 -1.07 -0.83", "B* 0.77 -1.17 1.33 → 0.87 -0.93 1.07", "B* -1.17 0.76 1.34 → -1.02 0.81 1.23", "N* -1.98 0.07 0.29 → -1.91 -0.06 0.19", "N* 1.99 0.18 0.03 → 1.93 -0.02 0.18", "N* 0.08 -1.98 0.28 → -0.01 -1.85 0.14", "N 0.02 3.60 1.94 → 0.01 3.69 2.02", "N -0.07 -0.08 2.17 → -0.01 -0.04 2.02", "N -1.79 3.60 0.14 → -1.87 3.69 0.15", "N -1.78 1.79 -1.65 → -1.76 1.76 -1.61", "N 1.86 3.65 0.15 → 1.85 3.65 0.15", "N 0.02 3.63 -1.68 → 0.02 3.64 -1.66", "B -0.93 0.92 -2.67 → -0.92 0.82 -2.66", "N -1.82 1.84 2.01 → -1.83 1.81 1.98", "B -0.89 4.50 1.04 → -0.91 4.55 1.07", "N 1.90 1.89 -1.78 → 2.03 1.92 -1.79", "N 1.81 1.79 1.96 → 1.81 1.82 1.96", "B -0.88 2.71 2.86 → -0.89 2.72 2.87", "B 0.92 4.52 -0.76 → 0.92 4.53 -0.75", "B -2.71 2.72 1.04 → -2.72 2.72 1.05", "B -2.73 0.93 -0.73 → -2.74 0.88 -0.73", "B 2.78 2.77 -0.76 → 2.80 2.79 -0.76", "B 0.91 2.74 -2.60 → 0.92 2.72 -2.58", "B 0.93 -0.94 -2.67 → 0.91 -0.97 -2.64", "B 2.76 0.94 1.07 → 2.76 0.93 1.11", "B 2.74 -0.86 -0.79 → 2.75 -0.95 -0.78", "B 0.94 -2.74 -0.73 → 0.91 -2.73 -0.76", "N 1.80 -1.79 -1.65 → 1.81 -1.82 -1.66", "B 0.90 0.90 2.91 → 0.91 0.91 2.87", "B -2.75 -0.94 1.08 → -2.74 -0.94 1.07", "B -0.93 -2.76 1.08 → -0.91 -2.74 1.06", "N 0.01 5.41 0.14 → 0.01 5.42 0.15", "N -1.86 -1.87 -1.74 → -1.86 -1.87 -1.69", "N 0.01 1.82 -3.49 → 0.02 1.78 -3.46", "N -1.82 -1.83 1.99 → -1.80 -1.83 1.97", "B -0.96 -0.97 2.97 → -0.91 -0.94 2.90", "N 1.85 -1.83 2.00 → 1.80 -1.80 1.94"]}, "run_times": ["r²SCAN single point, in the DFT code, 2 runs (129 atoms): 16 s each on 16 vCPUs (AMD EPYC).", "HSE06 single point, in the DFT code, 2 runs (129 atoms): 53 to 65 s each on 16 vCPUs (AMD EPYC).", "RPA+ single point on r²SCAN's orbitals, in the DFT code, 2 runs (129 atoms): 1,222 to 1,386 s each on 32 vCPUs (AMD EPYC).", "RPA+ single point on HSE06's orbitals, in the DFT code, 2 runs (129 atoms): 1,696 to 2,136 s each on 32 vCPUs (AMD EPYC).", "CCSD(T) within RPA+ single point on HSE06's orbitals, in the DFT code, 2 runs (129 atoms): 4,292 to 4,461 s each on 60 vCPUs (Intel Xeon)."]}